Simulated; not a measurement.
{"formula": "Rb2NaSrCl5", "space_group": "Cmc2_1", "property": "band gap", "method": {"name": "HSE06, without phonons or spin–orbit coupling, but for the values that name the coupling", "program": "dft"}, "structure": {"cell": {"a": 4.428, "b": 18.71, "c": 13.029}, "sites": [["Rb", "4a", 0, 0.1083, 0], ["Rb", "4a", 0, 0.1253, 0.3985], ["Na", "4a", 0, 0.4881, 0.2203], ["Sr", "4a", 0, 0.2128, 0.6885], ["Cl", "4a", 0, 0.063, 0.6456], ["Cl", "4a", 0, 0.2817, 0.0432], ["Cl", "4a", 0, 0.3026, 0.3312], ["Cl", "4a", 0, 0.3662, 0.695], ["Cl", "4a", 0, 0.5012, 0.4201]], "relaxed_in": "r²SCAN+rVV10", "starting_structure": "a calculated one from the Alexandria database"}, "values": {"band_gap_eV": 6.22, "gap_type": "direct", "valence_top_at": "Γ", "conduction_bottom_at": "Γ", "least_direct_gap_eV": 6.22, "band_gap_with_spin_orbit_eV": 6.21}, "ground_state": {"method": "r²SCAN+rVV10", "program": "dft", "energy_above_hull_meV_per_atom": 41, "band_gap_eV": 5.46, "magnetic_order": "none"}, "notes_on_the_results": {"notes": ["The gap with spin–orbit coupling is HSE06's, less the 0.01 eV that the coupling takes from the gap in r²SCAN on this structure."], "on_the_method": {"known_error": "In our tests on 19 halides to which it gave over 6 eV, HSE06 was 2 eV narrower than the measured gap on average."}}, "run_times": {"this_property": ["HSE06 single point with band energies (18 atoms, 10 k-points, bands at 5 k-points): 16 s on 16 vCPUs (AMD EPYC).", "r²SCAN single point, 2 runs (18 atoms): 25 s (20 k-points) and 58 s (80 k-points) on 4 vCPUs (Intel Xeon).", "r²SCAN single point with band energies (18 atoms, 20 k-points, bands at 48 k-points): 28 s on 16 vCPUs (Intel Xeon).", "r²SCAN single point with band energies (18 atoms, 20 k-points, bands at 4 k-points): 27 s on 4 vCPUs (Intel Xeon).", "r²SCAN+SOC single point with band energies (18 atoms, 20 k-points, with a search for the band edges over many further k-points): 1.8 min on 16 vCPUs (AMD EPYC).", "Together these used 47 vCPU-minutes.", "Of these, the runs added for a study of the band edges with spin–orbit coupling (methods run: r²SCAN, r²SCAN+SOC) used 43 vCPU-minutes.", "A calculation may also rest on runs that weren't added for it."]}}